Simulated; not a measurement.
{"formula": "Mg3Pd5", "space_group": "Cmmm", "property": "electric field gradients and quadrupole couplings", "method": {"name": "r²SCAN", "program": "our DFT code", "known_error": "In our tests on 74 crystals, 83 quadrupole couplings of various elements lay typically 10% from the measured ones, and within 25% four times in five, though small ones can be far off."}, "notes": ["The gradients are for atoms at rest. Vzz is the tensor's principal value of largest size. A coupling is the size of eQVzz/h, for the isotope's tabulated quadrupole moment Q (Stone, IAEA, INDC(NDS)-0833, 2021). A site's number counts its element's sites in the structure's order."], "caution": "Some of these results are doubtful; see the notes after them.", "structure": {"cell": {"a": 7.093, "b": 8.3, "c": 4.184}, "sites": [["Mg", "2a", 0, 0, 0], ["Mg", "4j", 0, 0.2772, 0.5], ["Pd", "2b", 0.5, 0, 0], ["Pd", "4e", 0.25, 0.25, 0], ["Pd", "4h", 0.2237, 0, 0.5]], "relaxed_in": "r²SCAN", "starting_structure": "a calculated one from the Alexandria database"}, "values": {"sites": {"Mg1": {"Vzz_1e21_V_per_m2": 0.93, "asymmetry": 0.36, "Vzz_axis": "along b", "isotope": "25Mg", "quadrupole_coupling_size_MHz": 4.46, "highest_NQR_line_MHz": 1.3}, "Mg2": {"Vzz_1e21_V_per_m2": -0.18, "asymmetry": 0.38, "Vzz_axis": "along a", "isotope": "25Mg", "quadrupole_coupling_size_MHz": 0.868, "highest_NQR_line_MHz": 0.253}, "Pd1": {"Vzz_1e21_V_per_m2": -3.92, "asymmetry": 0.39, "isotope": "105Pd", "quadrupole_coupling_size_MHz": 62.6, "highest_NQR_line_MHz": 18.3}, "Pd2": {"Vzz_1e21_V_per_m2": 6.98, "asymmetry": 0.98, "isotope": "105Pd", "quadrupole_coupling_size_MHz": 111, "highest_NQR_line_MHz": 29.6}, "Pd3": {"Vzz_1e21_V_per_m2": -4.75, "asymmetry": 0.56, "isotope": "105Pd", "quadrupole_coupling_size_MHz": 75.7, "highest_NQR_line_MHz": 21.5}}}, "ground_state": {"method": "r²SCAN", "program": "our DFT code", "energy_above_hull_meV_per_atom": 0, "magnetic_order": "none"}, "notes_on_the_results": {"notes": ["The gradient at Pd1, Pd2 and Pd3 is what is left of large parts that cancel. In our repeats of gradients over 0.3 × 10²¹ V/m² that passed our other checks, our DFT code's and VASP's sizes differed by over a quarter at 3 of 36 sites of Pd and 12 of 55 of Pt.", "At Pd1, Pd2 and Pd3, a coarser mesh of k-points may change the gradient by up to a quarter, or by 0.04 × 10²¹ V/m² where it is small.", "Where the asymmetry is near 1, Vzz's sign and axis say little."]}, "run_times": {"this_property": ["Our DFT code, r²SCAN single point with electric field gradients, 2 runs (8 atoms): 10 s (1,584 k-points) and 23 s (3,168 k-points) on 16 vCPUs (AMD EPYC)."]}}